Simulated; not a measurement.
{"formula": "Hf8C4N", "space_group": "R-3m", "property": "surface energy and work function", "of": {"face": "(0 1 -1 2)", "terminations": ["Hf4C2, with Hf4C2N at 2.30 Å beneath it as cut", "Hf4C2N, with Hf4C2 at 2.30 Å beneath it as cut"]}, "method": {"name": "r²SCAN on a slab", "program": "dft", "known_error": "In our r²SCAN tests, work functions were 0.2 eV too low on average and up to 0.7 (37 faces of 16 crystals), and five elements' mean surface energies within 21% of measurement; compounds' are untested."}, "notes": ["The surface stress is rough: in our test on one face of a metal, it went from 0.8 to 1.9 N/m with the mesh and the thickness.", "The cut breaks 37.8 Hf–Hf (3.11 to 3.37 Å), 9.4 Hf–C (2.26 to 2.31 Å) and 2.4 Hf–N (2.30 Å) bonds per nm², for the two new faces together.", "The slab's two sides differ, so its energy and stress are their means, and any pair of numbers is in the order of the terminations.", "The slab is bare and stoichiometric. A learned potential (PET-OMat) chose its cut and starting positions, from which r²SCAN relaxed it, with its middle held. A reconstruction may have been missed, and no other thickness was tried.", "The values leave out spin–orbit coupling."], "values": {"mean_surface_energy_J_per_m2": 2.02, "work_function_eV": [3.64, 3.51], "mean_tensile_surface_stress_averaged_over_directions_N_per_m": 2.8, "outer_atoms_move_out_from_slab_middle_A": [{"Hf": {"least": -0.16, "greatest": -0.04}, "C": 0.03}, {"Hf": -0.09, "N": 0.04, "C": 0.05}]}, "structure": {"cell": {"a": 6.535, "c": 15.81}, "sites": [["Hf", "6c", 0, 0, 0.2549], ["Hf", "18h", 0.163, 0.837, 0.5866], ["C", "3a", 0, 0, 0], ["C", "9e", 0.5, 0, 0], ["N", "3b", 0, 0, 0.5]], "relaxed_in": "r²SCAN", "starting_structure": "a calculated one from the Alexandria database", "slab": {"atoms": 39, "thickness_A": 13.8, "surface_cell": {"a": 6.48, "b": 6.54, "gamma": 90.0}}}, "ground_state": {"method": "r²SCAN", "program": "dft", "energy_above_hull_meV_per_atom": 10, "magnetic_order": "none"}, "run_times": {"this_property": ["The learned potential PET-OMat, first guess at the structure, which DFT may not use (13 atoms): 7 s on 4 vCPUs (Intel Xeon).", "The learned potential PET-OMat, screening and relaxations of candidate slabs, 3 runs (at most 112 atoms): from 41 s (1 face) to 2.6 min (12 faces) on 16 vCPUs (Intel Xeon), summing to 4.0 min.", "r²SCAN relaxation in a fixed cell, 5 runs (cell with vacuum): from 25 s (26 atoms, 36 k-points, 5 steps) to 2.9 min (52 atoms, 24 k-points, 6 steps) on 16 vCPUs, summing to 7.1 min.", "r²SCAN single point, 10 runs: from 18 s (13 atoms, 1,053 k-points) to 2.5 min (39 atoms, 81 k-points, cell with vacuum) on 16 vCPUs, summing to 14 min.", "Together these used 6.6 vCPU-hours.", "These runs were for 5 cuts of its faces together."]}}